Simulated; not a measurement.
{"formula": "C18H14N2O", "space_group": "C2/c", "property": "relaxed structure and formation energy", "method": {"name": "r²SCAN+rVV10", "program": "dft", "known_error": "On molecular and organic crystals with hydrogen in our tests, none with a Hubbard U, it put 14 formation energies 0.1 eV per atom below their measured enthalpies, and made volumes 5% too small, on average. Its competing phases and elements may have used any of our builds. Put on one zero, their energies agreed within 0.13 meV per atom in nine of ten, but about one magnetic run in fifty ended in another state."}, "notes": ["The hull is built from a list of measured and predicted phases of these elements, in the same method. Most of those were relaxed by a learned potential and then loosely by DFT, which in a few left the potential's cell as it was.", "The formation energy leaves out zero-point energy, which matters with so much hydrogen.", "The cohesive energy is relative to free atoms, and not to free molecules.", "An organic compound can lie far above the hull and still keep, since its bonds change only over high barriers.", "The groups are judged by their atoms' distances, and leave out bonds to metals.", "A label such as C1 counts that element's sites, in the structure's order.", "The formation energy is relative to graphite, H₂ molecules, O₂ molecules and N₂ molecules.", "Our list of phases has no other structure of this formula, so none was compared.", "In a crystal of molecules, the gap in r²SCAN+rVV10 was typically 35 to 45% narrower than by G₀W₀ in our tests."], "values": {"formation_energy_eV_per_atom": 0.002, "energy_above_hull_meV_per_atom": 234, "cohesive_energy_eV_per_atom": 5.25, "band_gap_eV": 2.02, "gap_is_direct": false, "least_direct_gap_eV": 2.04, "density_g_per_cm3": 1.38, "volume_Å3_per_atom": 9.41, "magnetic_order": "none", "covalent_groups_of_non_metals_per_formula_unit": {"C18H14N2O": 1}, "dimensions_of_bonding": 0, "is_polar": false, "nearest_neighbours_Å": {"C–H": 1.08, "C–N": 1.29, "C–O": 1.36}, "neighbours": {"C1, C5, C6, C7, C8 and C9": "1 H at 1.08 Å and 2 C at 1.38 to 1.40 Å (C–C–C 106 to 121°)", "C2": "1 O at 1.36 Å and 2 C at 1.38 and 1.42 Å", "C3": "1 H at 1.09 Å, 1 N at 1.29 Å and 1 C at 1.42 Å (N–C–C 125°)", "C4": "1 N at 1.40 Å and 2 C at 1.40 Å", "H1, H2, H3, H4, H5, H6 and H7": "1 C at 1.08 to 1.09 Å", "O": "2 C at 1.36 Å (106° apart)", "N": "2 C at 1.29 and 1.40 Å (117° apart)"}, "lowest_mixture_of_other_formulas": [{"formula": "C", "share_of_atoms": 0.471}, {"formula": "CH4", "space_group": "I-43m", "share_of_atoms": 0.214, "formation_energy_eV_per_atom": -0.258, "structure_is_from": "the Materials Project"}, {"formula": "NH3·H2O", "space_group": "Pbca", "share_of_atoms": 0.2, "formation_energy_eV_per_atom": -0.675}, {"formula": "NH3", "space_group": "P2_13", "share_of_atoms": 0.114, "formation_energy_eV_per_atom": -0.365, "structure_is_from": "the Materials Project"}], "energy_above_that_mixture_meV_per_atom": 234}, "structure": {"cell": {"a": 31.42, "b": 5.924, "c": 7.105, "beta": 95.27}, "sites": [["C", "8f", 0.0198, 0.1071, 0.3047], ["C", "8f", 0.0308, 0.3306, 0.3338], ["C", "8f", 0.0693, 0.4193, 0.4261], ["C", "8f", 0.1205, 0.316, 0.015], ["C", "8f", 0.1269, 0.1134, 0.1154], ["C", "8f", 0.1561, 0.4515, 0.9877], ["C", "8f", 0.1677, 0.0484, 0.1869], ["C", "8f", 0.1967, 0.3853, 0.0593], ["C", "8f", 0.2028, 0.1838, 0.159], ["H", "8f", 0.0383, 0.0387, 0.8551], ["H", "8f", 0.0909, 0.2884, 0.4875], ["H", "8f", 0.0994, 0.0113, 0.14], ["H", "8f", 0.152, 0.3953, 0.4049], ["H", "8f", 0.1721, 0.1085, 0.7646], ["H", "8f", 0.2238, 0.4907, 0.0338], ["H", "8f", 0.2347, 0.1322, 0.2133], ["O", "4e", 0, 0.4687, 0.25], ["N", "8f", 0.0793, 0.3701, 0.937]], "relaxed_in": "r²SCAN+rVV10", "before_relaxation": {"source": "a measured one from the Crystallography Open Database", "space_group": "C2/c", "cell": {"a": 31.93, "b": 6.041, "c": 7.424, "beta": 97.04}, "sites": [["C", "8f", 0.0198, 0.1201, 0.303], ["C", "8f", 0.0309, 0.3352, 0.331], ["C", "8f", 0.0696, 0.427, 0.4215], ["C", "8f", 0.1209, 0.3136, 0.0088], ["C", "8f", 0.1266, 0.1192, 0.1096], ["C", "8f", 0.156, 0.4416, 0.9829], ["C", "8f", 0.1665, 0.0555, 0.184], ["C", "8f", 0.196, 0.3764, 0.0578], ["C", "8f", 0.2011, 0.1845, 0.1582], ["H", "8f", 0.036, 0.003, 0.848], ["H", "8f", 0.0882, 0.313, 0.479], ["H", "8f", 0.1022, 0.027, 0.126], ["H", "8f", 0.1525, 0.426, 0.403], ["H", "8f", 0.1692, 0.078, 0.753], ["H", "8f", 0.2203, 0.471, 0.036], ["H", "8f", 0.2278, 0.135, 0.206], ["O", "4e", 0, 0.4733, 0.25], ["N", "8f", 0.0793, 0.3685, 0.928]]}}, "measured": ["Measured at an unlisted temperature: a = 31.930 Å, b = 6.041 Å, c = 7.424 Å and β = 97.04° (Mallet et al., CrystEngComm, 2011; COD 7206556). The relaxed volume is 7.3% smaller. In the measured cell, the relaxed fractional coordinates put every atom but H within 0.08 Å of its measured place, and every H within 0.24 Å. A measured place of H is often rough, above all where it was found with X-rays, which hardly see H and put it too near the atom that it is bonded to."], "notes_on_the_results": {"notes": ["DFT reaches this structure both by itself and after a learned potential has taken the relaxation's first steps. No distortion of lower symmetry was looked for, except any that an order of spins or orbitals brings, so the crystal may be unstable against one.", "Its volume ends 7% smaller than in the measured structure from which it began. The calculation leaves out thermal and zero-point expansion.", "The strongest bonds, judged by their lengths, form separate C₁₈H₁₄ON₂ groups, and the shortest contact between those is H–H at 2.08 Å. Between atoms other than H it is C–N at 3.33 Å.", "No moments survive from a start with parallel spins.", "The band gap is indirect, from a point near k = (0, 0.19, 0) to the zone-boundary point k = (0.5, 0.5, 0). The least direct gap lies at a point near k = (0, 0.33, 0). Here k is in the reciprocal axes of the conventional cell."]}, "run_times": {"relaxation_and_ground_state": ["The learned potential PET-MAD, first guess at the structure, which DFT may not use (70 atoms): 33 s on 4 vCPUs (Intel Xeon).", "r²SCAN+rVV10 single point, 2 runs (70 atoms, 15 k-points, spin-polarised): 11 to 15 s each on 16 vCPUs (AMD EPYC).", "r²SCAN+rVV10 relaxation, 5 runs (70 atoms): from 11 s (25 k-points, 2 steps) to 28 s (15 k-points, 14 steps) on 16 vCPUs (AMD EPYC), summing to 93 s.", "r²SCAN+rVV10 single point with band energies, 2 runs (70 atoms, 25 k-points): 13 s (bands at 28 k-points) and 20 s (bands at 37 k-points) on 16 vCPUs (AMD EPYC).", "Together these used 43 vCPU-minutes."]}}